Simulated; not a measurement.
{"formula": "Sr3Mg2In9", "space_group": "Immm", "property": "plasma frequency and Fermi velocity", "method": {"name": "r²SCAN", "program": "The DFT code and BoltzTraP2 26.3.1", "known_error": "In our tests on 28 metals, its plasma frequencies missed the measured ones by 13% in the median and were mostly too high, most of all in the magnets Fe and FeSn, at 1.7 and 2.6 times the measured."}, "notes": ["BoltzTraP2 interpolated the bands from 1642 irreducible k-points. The sums over the Fermi surface are at 300 K, without spin–orbit coupling. The plasma frequency is Drude's, unscreened. All electrons are taken to have one mean free path λ, which isn't calculated. Correlations that make electrons heavier are left out."], "values": {"plasma_frequency_eV": 4.0, "rms_fermi_velocity_1e5_m_per_s": 6.68, "resistivity_times_mean_free_path_1e-16_ohm_m2": 21.8, "lowest_plasma_frequency_eV": 3.71, "highest_plasma_frequency_eV": 4.53, "resistivity_times_mean_free_path_along_best_axis_1e-16_ohm_m2": 18.8, "resistivity_times_mean_free_path_along_worst_axis_1e-16_ohm_m2": 23.7}, "structure": {"cell": {"a": 4.852, "b": 10.957, "c": 14.512}, "sites": [["Sr", "2a", 0, 0, 0], ["Sr", "4i", 0, 0, 0.2996], ["Mg", "4h", 0, 0.1879, 0.5], ["In", "2d", 0.5, 0, 0.5], ["In", "8l", 0, 0.2845, 0.1443], ["In", "8l", 0, 0.3667, 0.3448]], "relaxed_in": "r²SCAN", "starting_structure": "a calculated one from the Alexandria database"}, "ground_state": {"method": "r²SCAN", "program": "dft", "energy_above_hull_meV_per_atom": 13, "magnetic_order": "none"}, "notes_on_the_results": {"notes": ["The plasma frequency is 4.53 eV along c, 3.71 along a and 3.71 along b, with a root mean square of 4.00. On their own k-mesh, these sums have 0.38 states per eV and atom at the Fermi level.", "The resistivity times λ is 18.8 × 10⁻¹⁶ Ω m² along c, 23.6 along b and 23.7 along a, with a harmonic mean of 21.8."]}, "run_times": {"this_property": ["r²SCAN single point with band energies, 9 runs (14 atoms, 135 k-points): from 14 s (bands at 54 k-points) to 97 s (bands at 1,642 k-points) on 16 vCPUs (AMD EPYC), summing to 7.2 min.", "BoltzTraP2, band interpolation and Boltzmann transport, 5 runs (14 atoms, 6 bands): from 5 s (54 irreducible k-points) to 25 s (1,642 irreducible k-points) on 4 vCPUs (AMD EPYC), summing to 49 s.", "Together these used 2.0 vCPU-hours."]}}